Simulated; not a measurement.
{"formula": "RbTl4Np3O12", "space_group": "Im-3m", "property": "relaxed structure and formation energy", "method": {"name": "r²SCAN", "program": "dft", "known_error": "On compounds of Pa to Cm in our tests, with or without rVV10, it missed over 50 measured formation enthalpies by 0.07 to 0.08 eV per atom and 147 volumes by 2.2% on average."}, "notes": ["A learned potential took the relaxation's first steps, and DFT finished it. No distortion of lower symmetry was looked for, except any that an order of spins or orbitals brings, so the crystal may be unstable against one.", "The values with spin–orbit coupling rest on a further run, with no atom moved and the spins started along c. All the others leave it out. With Pa to Cm we haven't tested the coupling's effect on the formation energy against measurement, and it can differ much between functionals and between programs.", "The hull is built from a list of measured and predicted phases of these elements, in the same method. Most of those were relaxed by a learned potential and then loosely by DFT, which in a few left the potential's cell as it was.", "In our tests the cohesive energies of Th to Cm missed by up to 1 eV per atom.", "Without spin–orbit coupling, which lowers free atoms of Tl, Pb, Bi and Po, the cohesive energy is too high.", "The states at the Fermi level are averaged over about 0.1 eV.", "A label such as O1 counts that element's sites, in the structure's order.", "The formation energy is relative to bcc Rb, hcp Tl, α-Np and O₂ molecules.", "Our list of phases has no other structure of this formula, so none was compared.", "A partly filled 5f shell has several states in r²SCAN, and a calculation can end in one that is up to 0.1 eV per atom above the lowest, with another gap and another ranking of the magnetic orders.", "The moments on neptunium are the spins alone, without the orbital moment, which opposes the spin and is usually as large or larger. The real moments on neptunium, and their order, may be quite different, or they may vanish.", "Neptunium has no stable isotope, so this crystal is radioactive.", "r²SCAN can give a metal moments that are too large, or that the real one lacks, and can choose the wrong order."], "caution": "Some of these results are doubtful; see the notes after them.", "values": {"formation_energy_eV_per_atom": -2.238, "energy_above_hull_meV_per_atom": 62, "cohesive_energy_eV_per_atom": 5.05, "band_gap_eV": 0.0, "states_at_fermi_level_per_eV_per_atom": 0.74, "unenhanced_sommerfeld_coefficient_mJ_per_K2_per_mol_of_atoms": 1.74, "density_g_per_cm3": 8.74, "volume_Å3_per_atom": 17.16, "magnetic_order": "antiferromagnetic", "kind_of_order_is_decided_in_this_method": false, "net_moment_μB_per_formula_unit": 0.0, "formation_energy_with_spin_orbit_eV_per_atom": -2.236, "band_gap_with_spin_orbit_eV": 0.0, "states_at_fermi_level_with_spin_orbit_per_eV_per_atom": 0.73, "dimensions_of_bonding": 3, "is_polar": false, "nearest_neighbours_Å": {"Np–O": 1.83, "Rb–O": 2.58, "Tl–O": 3.12}, "neighbours": {"Rb": "6 O at 2.58 Å [RbO₆ octahedron]", "Tl": "12 O (6 at 3.12 and 6 at 3.14 Å) [TlO₁₂ cuboctahedron]", "Np": "6 O (2 at 1.83 and 4 at 2.21 Å, the nearest two 180° apart) [NpO₆ octahedron, uneven bonds]", "O1": "2 Np at 2.21 Å (180° apart) and 4 Tl at 3.12 Å", "O2": "1 Np at 1.83 Å, 1 Rb at 2.58 Å and 4 Tl at 3.14 Å"}, "shortest_distances_of_other_pairs_Å": {"Rb–Tl": 3.82, "Tl–Np": 3.82}, "lowest_mixture_of_other_formulas": [{"formula": "Tl2NpO4", "space_group": "I4/mmm", "share_of_atoms": 0.525, "formation_energy_eV_per_atom": -2.129, "structure_is_by_analogy": true}, {"formula": "Rb2Np2O7", "space_group": "Imma", "share_of_atoms": 0.275, "formation_energy_eV_per_atom": -2.879, "structure_is_by_analogy": true}, {"formula": "Tl2Np2O7", "space_group": "Imma", "share_of_atoms": 0.138, "formation_energy_eV_per_atom": -2.484, "structure_is_by_analogy": true}, {"formula": "Tl2O3", "space_group": "Ia-3", "share_of_atoms": 0.062, "formation_energy_eV_per_atom": -0.783, "structure_is_from": "the Materials Project"}], "energy_above_that_mixture_meV_per_atom": 62}, "structure": {"cell": {"a": 8.821}, "sites": [["Rb", "2a", 0, 0, 0], ["Tl", "8c", 0.25, 0.25, 0.25], ["Np", "6b", 0, 0.5, 0.5], ["O", "12d", 0.25, 0, 0.5], ["O", "12e", 0.2927, 0, 0]], "relaxed_in": "r²SCAN", "before_relaxation": {"source": "a calculated one from the Alexandria database", "space_group": "Im-3m", "cell": {"a": 8.917}, "sites": [["Rb", "2a", 0, 0, 0], ["Tl", "8c", 0.25, 0.25, 0.25], ["Np", "6b", 0, 0.5, 0.5], ["O", "12d", 0.25, 0, 0.5], ["O", "12e", 0.2919, 0, 0]]}}, "notes_on_the_results": {"notes": ["Through its 12 O, Tl shares faces with 6 Tl and 6 Np, and corners with 12 Tl. Through its 6 O, Np shares faces with 8 Tl, and corners with 4 Np (Np–O–Np 180°). That count leaves out Rb.", "The magnetic order is undecided, since the lowest states are too close to rank with confidence.", "Any gap is under 0.05 eV. Its Fermi level lies less than 0.1 eV above a gap of about 0.5 eV, with 4 electrons between them for every 40 atoms, and less than 0.1 eV below a gap of about 1.2 eV, with 2 holes between them for every 40 atoms. r²SCAN puts the filled 5f levels of neptunium too high and the empty ones too low, which can close a gap. Such salts are usually insulators, so the real crystal may well have a gap."]}, "run_times": {"relaxation_and_ground_state": ["The learned potential PET-OMat, first guess at the structure, which DFT may not use (20 atoms): 9 s on 4 vCPUs (Intel Xeon).", "r²SCAN single point, 11 runs (20 atoms): from 24 s (5×5×5 k-mesh, light settings) to 7.3 min (4×4×4 k-mesh, spin-polarised, light settings) on 4 vCPUs (Intel Xeon), summing to 19 min.", "r²SCAN single point, 22 runs (spin-polarised): from 17 s (40 atoms, 54 k-points, light settings) to 97 s (20 atoms, 4×4×4 k-mesh, light settings) on 16 vCPUs (Intel Xeon), summing to 19 min.", "r²SCAN relaxation (20 atoms, 5×5×5 k-mesh, spin-polarised, 5 steps): 42 s on 16 vCPUs (Intel Xeon).", "r²SCAN single point with band energies (40 atoms, 128 k-points, bands at 36 k-points, spin-polarised): 2.0 min on 16 vCPUs (Intel Xeon).", "r²SCAN single point with density of states (40 atoms, 32 k-points, 256-point k-mesh for the density of states, spin-polarised): 38 s on 16 vCPUs (Intel Xeon).", "r²SCAN+SOC single point with density of states (40 atoms, 32 k-points, 256-point k-mesh for the density of states): 32 min on 16 vCPUs (Intel Xeon).", "Together these used 16 vCPU-hours."]}}